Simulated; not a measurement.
{"formula": "La2Ni4Ge3Sb", "space_group": "P-4m2", "property": "plasma frequency and Fermi velocity", "method": {"name": "r²SCAN", "program": "The DFT code and BoltzTraP2 26.3.1", "known_error": "In our tests on 28 metals, its plasma frequencies missed the measured ones by 13% in the median and were mostly too high, most of all in the magnets Fe and FeSn, at 1.7 and 2.6 times the measured."}, "notes": ["BoltzTraP2 interpolated the bands from 288 irreducible k-points. The sums over the Fermi surface are at 300 K, without spin–orbit coupling. The plasma frequency is Drude's, unscreened. All electrons are taken to have one mean free path λ, which isn't calculated. Correlations that make electrons heavier are left out."], "structure": {"cell": {"a": 4.271, "c": 9.798}, "sites": [["La", "2g", 0, 0.5, 0.2377], ["Ni", "1a", 0, 0, 0], ["Ni", "1b", 0.5, 0.5, 0], ["Ni", "2g", 0, 0.5, 0.6319], ["Ge", "1c", 0.5, 0.5, 0.5], ["Ge", "2g", 0, 0.5, 0.8799], ["Sb", "1d", 0, 0, 0.5]], "relaxed_in": "r²SCAN", "starting_structure": "a calculated one from the Alexandria database"}, "values": {"plasma_frequency_eV": 3.97, "rms_fermi_velocity_1e5_m_per_s": 4.3, "resistivity_times_mean_free_path_1e-16_ohm_m2": 14.0, "lowest_plasma_frequency_eV": 2.84, "highest_plasma_frequency_eV": 4.44, "resistivity_times_mean_free_path_along_best_axis_1e-16_ohm_m2": 11.4, "resistivity_times_mean_free_path_along_worst_axis_1e-16_ohm_m2": 25.8}, "ground_state": {"method": "r²SCAN", "program": "dft", "energy_above_hull_meV_per_atom": 65, "magnetic_order": "none"}, "notes_on_the_results": {"notes": ["The plasma frequency is 4.44 eV in the ab plane and 2.84 along c, with a root mean square of 3.97. On their own k-mesh, these sums have 0.58 states per eV and atom at the Fermi level.", "The resistivity times λ is 11.4 × 10⁻¹⁶ Ω m² in the ab plane and 25.8 along c, with a harmonic mean of 14.0."]}, "run_times": {"this_property": ["r²SCAN single point with band energies (10 atoms, 256 k-points, bands at 50 k-points): 20 s on 4 vCPUs (AMD EPYC).", "r²SCAN single point with band energies, 4 runs (10 atoms, 256 k-points): from 14 s (bands at 126 k-points) to 40 s (bands at 320 k-points) on 16 vCPUs, summing to 1.9 min.", "BoltzTraP2, band interpolation and Boltzmann transport, 3 runs (10 atoms, 7 bands): from 3 s (126 irreducible k-points) to 5 s (288 irreducible k-points) on 4 vCPUs (AMD EPYC), summing to 12 s.", "Together these used 32 vCPU-minutes."]}}